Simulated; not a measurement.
{"material": "amorphous SiO₂/largely crystalline HfO₂ with an oxide layer of Li, at 10.9×10¹⁴ cations/cm²", "family": "thinner and thicker dipole layers between amorphous silica and largely crystalline hafnia", "design": {"dopant": "Li", "codopant": null, "share": 50, "cations": 12}, "added_cations_1e14_per_cm2": {"Li": 10.88}, "method": "Learned potentials made this structure. NEP89 quenched the two films, and PET-MAD relaxed them, and then, with every mass set to 25 u, melted the middle of the stack at 5000 K, held it at 3200 K for 4.5 ps, cooled it to 1400 K in 9 ps and then to 100 K, and relaxed it. r²SCAN at 500 eV (PAW, Γ point, dipole correction) then relaxed it for up to 12 steps, towards 0.12 eV/Å. Atoms tagged 0 stayed where the potentials put them, and those tagged 2 moved as one body. The undoped stacks' and crystalline oxides' values were calculated beforehand in the DFT code, with the same PAW files. A threshold shift is the vacuum step of a blank, which is the same stack with a layer of HfO₂, less this stack's. The blank's layer has as many cations as this one. What HSE06 adds to the blank is taken from a blank with eight. No cell was tested for whether bonds still join the silica to the hafnia.", "check_against_measurements": "At this dose the method failed its check. With La, Al and Y, mean shifts from the blank were 0.37 V off, where predicting no shift gives 0.29, though the three came out in the measured order. From the stack with no layer, which wasn't the check's zero, they were 0.20 V off. The measured values were interpolated or scaled from other doses, and the other elements and quantities are unchecked at this one. No measured shift was compared for Li.", "limits": "There is no silicon channel, gate metal or fixed charge, and the layer was put at the interface by hand. The potentials have no explicit long-range electrostatics. PET-MAD's energies favour large dipoles more than r²SCAN's do, so it probably exaggerates differences between layers. The slab's free faces can set its gap. The melt's height is fixed by an assumed volume for each oxide, which the added thickness mostly repeats.", "note": "This is one small glass. Its step scatters from glass to glass by 0.6 to 1.2 V, depending on the layer, so only the mean of many is a prediction. A state's shares are as the DFT code divides it among the atoms, and another division would give other shares.", "zero_of_the_shifts": "The blank only adds HfO₂ to HfO₂, which should shift nothing, yet its vacuum step lies 0.41 ± 0.05 V from that of the stack with no layer, for an unknown cause. So the zero of these shifts is unsure by about that much, and those from the blank were mostly more negative than the measured ones.", "threshold_shift_of_all_cells_V": {"mean": -1.073, "standard_error": 0.085, "cells": 125, "mean_from_the_stack_with_no_layer": -0.671}, "r2SCAN": {"vacuum_step_hafnia_less_silica_eV": -1.874, "slab_gap_eV": 3.539, "highest_filled_state_shares": {"Si": 0.03, "O": 0.93, "Hf": 0.0, "Li": 0.04}, "lowest_empty_state_shares": {"Si": 0.0, "O": 0.39, "Hf": 0.6, "Li": 0.0}, "threshold_shift_V": -0.688, "largest_force_left_eV_per_angstrom": 0.089, "dopants": {"Li": {"effective_coordination_number": 3.14, "oxygen_bond_angstrom": 1.936, "share_of_its_oxygens_on_Si": 0.77, "share_of_its_oxygens_on_Hf": 0.46}}, "Si_O_Si_bridges": 40, "oxygens_on_one_Si": 16, "O_O_bonds": 0}, "structure_from_the_learned_potentials": {"cell_angstrom": [10.5, 10.5, 28.0], "elements": "Si O O O O O Si Si Si O O Si O O O O Si O Si O O Si Si O O O Si O O Si O O Si Si O Si O Si O O Si Si Si O O O O O Si O O O O O O O O O Si O O O Si O Si O Si O O O Si O Hf Hf Hf O O O O O O O O O O O O Hf Hf Hf O O Hf Hf Hf O Hf Hf O Hf Hf O O O O O Hf O O O Hf Hf O Hf O O O Hf O Hf O O O O O O O O Hf O O O O O O Hf Hf Hf O Hf O O O O Li Li O Li O Li Li Li Li Li Li O Li O Li O O Li", "tags": "111000101110100101011000000101000111100011001001010100101011011010010101222211222112211111121122212121211122111121112212211112222212212122211122111111111111111111", "positions_angstrom": [[9.213, 5.029, 11.537], [8.931, 5.377, 9.98], [3.634, 7.758, 9.984], [1.648, 9.165, 5.725], [3.771, 7.743, 5.347], [7.476, 1.032, 5.988], [2.85, 3.017, 13.786], [8.667, 5.42, 8.401], [9.284, 7.052, 13.911], [0.967, 10.409, 12.764], [5.438, 3.182, 11.433], [5.131, 8.196, 6.134], [9.303, 9.267, 11.936], [7.151, 5.95, 8.281], [3.136, 3.356, 7.29], [8.174, 8.277, 14.272], [9.757, 3.975, 6.378], [0.244, 7.692, 13.942], [4.71, 3.02, 7.262], [4.813, 0.639, 10.293], [1.955, 4.211, 9.606], [0.182, 9.459, 6.341], [2.316, 7.725, 6.043], [6.136, 0.165, 8.01], [9.752, 8.157, 6.003], [8.655, 4.036, 7.567], [6.038, 0.501, 6.45], [3.456, 9.635, 15.259], [9.465, 2.635, 5.573], [1.82, 4.591, 11.211], [4.958, 1.707, 6.324], [1.26, 6.576, 5.624], [10.224, 6.617, 6.188], [2.585, 7.72, 11.238], [6.891, 1.805, 13.197], [5.525, 2.145, 10.223], [4.472, 7.724, 16.926], [5.891, 5.716, 7.292], [1.317, 1.88, 8.592], [0.708, 3.971, 7.096], [6.25, 0.003, 9.616], [5.814, 2.952, 13.053], [0.189, 0.71, 8.75], [9.818, 6.382, 7.76], [3.017, 7.018, 14.97], [0.458, 9.828, 7.916], [9.933, 0.17, 5.625], [7.038, 1.429, 10.098], [9.016, 1.282, 6.341], [2.391, 3.443, 12.238], [6.062, 6.858, 6.118], [0.067, 0.351, 10.29], [9.345, 1.273, 7.962], [4.539, 5.926, 8.184], [2.463, 6.083, 11.574], [2.402, 7.455, 7.653], [6.138, 4.32, 13.874], [9.585, 5.311, 5.45], [0.256, 9.716, 11.496], [0.31, 4.834, 11.655], [4.741, 8.423, 7.705], [3.351, 8.442, 12.43], [6.941, 8.617, 15.274], [5.104, 2.772, 8.806], [4.1, 8.152, 15.361], [5.697, 9.625, 5.627], [1.774, 3.389, 8.161], [8.81, 6.352, 12.486], [5.662, 4.224, 6.692], [8.485, 3.771, 12.118], [3.788, 7.325, 8.46], [6.544, 9.129, 10.297], [4.356, 4.512, 22.213], [7.856, 9.765, 22.232], [6.106, 1.848, 21.117], [7.856, 0.733, 20.839], [2.636, 7.466, 19.06], [6.523, 10.17, 15.446], [6.108, 8.47, 22.601], [4.357, 3.259, 20.629], [7.86, 8.514, 20.646], [6.11, 7.379, 19.034], [1.065, 1.873, 17.056], [6.104, 5.659, 22.646], [6.103, 0.414, 22.653], [4.371, 2.485, 13.697], [7.264, 2.58, 16.729], [2.486, 5.464, 16.367], [4.27, 8.747, 18.666], [6.009, 6.143, 17.441], [2.725, 4.541, 18.17], [4.356, 0.732, 20.831], [9.711, 5.894, 17.085], [0.86, 3.337, 18.448], [4.356, 9.766, 22.228], [0.856, 0.733, 20.832], [0.856, 4.514, 22.219], [7.791, 3.531, 18.472], [4.359, 8.512, 20.645], [6.22, 0.904, 17.141], [7.855, 4.512, 22.217], [4.274, 1.761, 16.95], [2.606, 0.416, 22.649], [6.111, 2.06, 18.97], [8.013, 0.08, 17.502], [2.71, 4.402, 14.646], [2.608, 7.102, 21.126], [9.603, 3.22, 22.592], [9.554, 2.099, 18.749], [2.61, 2.201, 19.088], [4.28, 3.241, 18.526], [1.021, 8.57, 18.339], [9.609, 8.472, 22.602], [7.95, 8.87, 18.552], [9.633, 4.567, 18.639], [0.911, 9.793, 16.548], [7.857, 5.988, 20.833], [9.606, 1.851, 21.121], [5.906, 9.879, 18.473], [9.608, 7.103, 21.127], [2.608, 5.661, 22.646], [7.724, 5.187, 17.116], [9.467, 7.311, 18.664], [1.019, 7.059, 16.908], [2.789, 9.942, 18.13], [2.608, 3.22, 22.584], [0.852, 3.26, 20.635], [9.607, 0.415, 22.653], [2.606, 1.849, 21.115], [7.856, 3.26, 20.632], [5.574, 7.873, 14.683], [9.606, 5.66, 22.647], [0.858, 5.985, 20.833], [9.894, 9.737, 18.649], [0.857, 8.511, 20.645], [9.896, 0.655, 17.043], [0.856, 9.767, 22.228], [6.107, 7.103, 21.125], [6.105, 3.218, 22.586], [2.568, 0.683, 16.382], [5.908, 4.586, 18.737], [7.328, 7.909, 16.735], [4.358, 5.985, 20.828], [2.606, 8.473, 22.599], [7.981, 8.395, 11.162], [1.191, 8.288, 15.385], [2.143, 1.765, 14.574], [7.993, 4.559, 13.76], [0.686, 4.528, 16.668], [6.177, 3.784, 15.666], [7.776, 0.937, 14.477], [4.853, 9.038, 11.258], [1.863, 6.792, 13.473], [4.638, 5.352, 14.378], [0.412, 1.242, 13.956], [9.509, 0.698, 15.126], [9.802, 9.611, 13.783], [4.652, 5.063, 16.407], [2.693, 10.002, 13.264], [9.143, 5.924, 15.07], [1.18, 8.444, 10.89], [8.048, 2.022, 11.7]]}, "structure_after_r2SCAN": {"cell_angstrom": [10.5, 10.5, 28.0], "elements": "Si O O O O O Si Si Si O O Si O O O O Si O Si O O Si Si O O O Si O O Si O O Si Si O Si O Si O O Si Si Si O O O O O Si O O O O O O O O O Si O O O Si O Si O Si O O O Si O Hf Hf Hf O O O O O O O O O O O O Hf Hf Hf O O Hf Hf Hf O Hf Hf O Hf Hf O O O O O Hf O O O Hf Hf O Hf O O O Hf O Hf O O O O O O O O Hf O O O O O O Hf Hf Hf O Hf O O O O Li Li O Li O Li Li Li Li Li Li O Li O Li O O Li", "tags": "111000101110100101011000000101000111100011001001010100101011011010010101222211222112211111121122212121211122111121112212211112222212212122211122111111111111111111", "positions_angstrom": [[9.146, 4.902, 11.498], [8.973, 5.202, 9.936], [3.605, 7.7, 9.999], [1.648, 9.165, 5.725], [3.771, 7.743, 5.347], [7.476, 1.032, 5.988], [2.535, 2.811, 13.644], [8.667, 5.42, 8.401], [8.839, 6.894, 13.695], [0.706, 10.138, 12.745], [5.187, 3.128, 11.376], [5.131, 8.196, 6.134], [9.134, 9.073, 11.626], [7.151, 5.95, 8.281], [3.136, 3.356, 7.29], [7.702, 8.086, 13.955], [9.757, 3.975, 6.378], [-0.205, 7.507, 13.748], [4.71, 3.02, 7.262], [4.686, 0.581, 10.212], [1.839, 4.247, 9.58], [0.182, 9.459, 6.341], [2.316, 7.725, 6.043], [6.136, 0.165, 8.01], [9.752, 8.157, 6.003], [8.655, 4.036, 7.567], [6.038, 0.501, 6.45], [3.032, 9.371, 15.096], [9.465, 2.635, 5.573], [1.721, 4.561, 11.178], [4.958, 1.707, 6.324], [1.26, 6.576, 5.624], [10.224, 6.617, 6.188], [2.554, 7.631, 11.26], [6.62, 1.731, 13.103], [5.409, 2.073, 10.201], [3.98, 7.345, 16.576], [5.891, 5.716, 7.292], [1.317, 1.88, 8.592], [0.708, 3.971, 7.096], [6.153, -0.056, 9.605], [5.527, 2.86, 12.974], [0.189, 0.71, 8.75], [9.818, 6.382, 7.76], [2.514, 6.746, 14.641], [0.458, 9.828, 7.916], [9.933, 0.17, 5.625], [6.92, 1.358, 10.153], [9.016, 1.282, 6.341], [2.167, 3.272, 12.084], [6.062, 6.858, 6.118], [0.102, 0.286, 10.278], [9.345, 1.273, 7.962], [4.539, 5.926, 8.184], [2.477, 5.982, 11.581], [2.402, 7.455, 7.653], [5.872, 4.237, 13.752], [9.585, 5.311, 5.45], [0.126, 9.529, 11.375], [0.261, 4.991, 11.761], [4.741, 8.423, 7.705], [3.3, 8.437, 12.411], [6.453, 8.335, 14.963], [5.104, 2.772, 8.806], [3.623, 7.864, 14.997], [5.697, 9.625, 5.627], [1.774, 3.389, 8.161], [8.448, 6.204, 12.257], [5.662, 4.224, 6.692], [8.552, 3.579, 12.09], [3.788, 7.325, 8.46], [6.397, 9.052, 10.267], [3.884, 4.194, 21.854], [7.384, 9.446, 21.873], [5.634, 1.53, 20.758], [7.384, 0.414, 20.48], [2.173, 7.134, 18.698], [6.022, 9.882, 15.116], [5.636, 8.152, 22.242], [3.885, 2.941, 20.27], [7.388, 8.196, 20.287], [5.643, 7.079, 18.688], [0.554, 1.632, 16.7], [5.632, 5.341, 22.287], [5.631, 0.095, 22.294], [4.095, 2.401, 13.632], [6.921, 2.21, 16.427], [2.021, 5.27, 16.177], [3.807, 8.41, 18.305], [5.563, 5.813, 17.14], [2.203, 4.274, 17.957], [3.884, 0.414, 20.472], [9.237, 5.62, 16.8], [0.405, 3.06, 18.116], [3.884, 9.448, 21.869], [0.384, 0.415, 20.473], [0.384, 4.195, 21.86], [7.353, 3.208, 18.156], [3.886, 8.193, 20.286], [5.754, 0.61, 16.822], [7.382, 4.194, 21.858], [3.846, 1.495, 16.636], [2.134, 0.098, 22.29], [5.65, 1.762, 18.622], [7.54, -0.268, 17.141], [2.253, 4.169, 14.489], [2.136, 6.784, 20.767], [9.13, 2.902, 22.233], [9.085, 1.78, 18.455], [2.165, 1.88, 18.693], [3.831, 3.017, 18.145], [0.569, 8.316, 18.027], [9.137, 8.154, 22.243], [7.465, 8.559, 18.213], [9.162, 4.263, 18.323], [0.471, 9.545, 16.281], [7.385, 5.669, 20.474], [9.133, 1.532, 20.762], [5.418, 9.572, 18.118], [9.136, 6.785, 20.768], [2.136, 5.342, 22.288], [7.248, 4.829, 16.739], [8.943, 6.985, 18.364], [0.525, 6.818, 16.608], [2.321, 9.643, 17.897], [2.135, 2.902, 22.225], [0.379, 2.942, 20.276], [9.135, 0.097, 22.294], [2.134, 1.531, 20.756], [7.384, 2.942, 20.273], [5.118, 7.552, 14.377], [9.134, 5.342, 22.288], [0.386, 5.667, 20.474], [9.406, 9.417, 18.336], [0.384, 8.192, 20.286], [9.415, 0.363, 16.737], [0.384, 9.449, 21.869], [5.635, 6.784, 20.766], [5.633, 2.9, 22.227], [2.119, 0.442, 16.197], [5.508, 4.299, 18.48], [6.858, 7.597, 16.399], [3.885, 5.667, 20.469], [2.134, 8.155, 22.24], [7.802, 8.124, 10.979], [0.85, 8.095, 15.074], [1.852, 1.505, 14.337], [7.742, 4.376, 13.616], [0.238, 4.298, 16.376], [6.065, 3.586, 15.478], [7.356, 0.617, 14.262], [4.752, 8.982, 11.226], [1.148, 6.27, 13.235], [4.214, 5.091, 14.163], [0.069, 1.042, 13.765], [9.097, 0.411, 14.817], [9.484, 9.413, 13.533], [4.16, 4.644, 16.284], [2.483, 9.972, 13.183], [8.679, 5.728, 14.807], [1.122, 8.276, 10.858], [7.912, 1.9, 11.716]]}, "run_times": ["melt and quench of 2 cells with the learned potential PET-MAD, 64 runs (162 atoms): 2,382 to 5,534 s each on 4 vCPUs (AMD EPYC, Intel Xeon).", "r²SCAN relaxation, 125 runs (162 atoms): 84 to 815 s each on 16 vCPUs (AMD EPYC, Intel Xeon).", "HSE06 single point, 4 runs (162 atoms): 413 to 590 s each on 16 vCPUs (AMD EPYC)."]}